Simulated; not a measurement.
{"material": "amorphous SiO₂/largely crystalline HfO₂ with an oxide layer of 50% Sr and 50% Zr", "family": "dipole layers between amorphous silica and largely crystalline hafnia", "design": {"dopant": "Zr", "codopant": "Sr", "share": 50}, "added_cations_1e14_per_cm2": {"Sr": 3.63, "Zr": 3.63}, "method": "Learned potentials made this structure. NEP89 quenched the two films, and PET-MAD relaxed them, and then, with every mass set to 25 u, melted the middle of the stack at 5000 K, held it at 3200 K for 4.5 ps, cooled it to 1400 K in 9 ps and then to 100 K, and relaxed it. r²SCAN at 500 eV (PAW, Γ point, dipole correction) then relaxed it for up to 12 steps, towards 0.12 eV/Å. Atoms tagged 0 stayed where the potentials put them, and those tagged 2 moved as one body. The undoped stacks' and crystalline oxides' values were calculated beforehand in the DFT code, with the same PAW files. A threshold shift is the vacuum step of a blank, which is the same stack with a layer of HfO₂, less this stack's.", "check_against_measurements": "This method missed its check: for six elements, differences between mean shifts were 0.32 V off, where 0.25 was allowed and predicting no change gives 0.44. That supports a large change's direction, and not its size. The other quantities are unchecked. Measured with Sr alone, in other stacks: the most negative of five caps of unknown dose (Kirsch et al., Applied Physics Letters, 2008), whose shifts were 0.25 to 0.6 V in size (Sivasubramani et al., VLSI Symposium 2007). No measured shift was compared for Zr.", "limits": "There is no silicon channel, gate metal or fixed charge, and the layer was put at the interface by hand. The potentials have no explicit long-range electrostatics. PET-MAD's energies favour large dipoles more than r²SCAN's do, so it probably exaggerates differences between layers. The slab's free faces can set its gap. The melt's height is fixed by an assumed volume for each oxide, which the added thickness mostly repeats.", "note": "This is one small glass. Its step scatters from glass to glass by 0.6 to 1.2 V, depending on the layer, so only the mean of many is a prediction. A state's shares are as the DFT code divides it among the atoms, and another division would give other shares.", "zero_of_the_shifts": "The blank only adds HfO₂ to HfO₂, which should shift nothing, yet its vacuum step lies 0.26 ± 0.05 V from that of the stack with no layer, for an unknown cause. So the zero of these shifts is unsure by about that much, and those from the blank were mostly more negative than the measured ones.", "threshold_shift_of_all_cells_V": {"mean": -0.602, "standard_error": 0.078, "cells": 128, "mean_from_the_stack_with_no_layer": -0.338}, "r2SCAN": {"vacuum_step_hafnia_less_silica_eV": -1.254, "slab_gap_eV": 4.069, "highest_filled_state_shares": {"O": 0.95, "Si": 0.04, "Hf": 0.0, "Zr": 0.0, "Sr": 0.01}, "lowest_empty_state_shares": {"O": 0.39, "Si": 0.0, "Hf": 0.61, "Zr": 0.0, "Sr": 0.0}, "threshold_shift_V": -0.586, "largest_force_left_eV_per_angstrom": 0.768, "dopants": {"Sr": {"effective_coordination_number": 5.19, "oxygen_bond_angstrom": 2.543, "share_of_its_oxygens_on_Si": 0.78, "share_of_its_oxygens_on_Hf": 0.17}, "Zr": {"effective_coordination_number": 5.27, "oxygen_bond_angstrom": 2.075, "share_of_its_oxygens_on_Si": 0.39, "share_of_its_oxygens_on_Hf": 0.57}}, "Si_O_Si_bridges": 42, "oxygens_on_one_Si": 12, "O_O_bonds": 0}, "structure_from_the_learned_potentials": {"cell_angstrom": [10.5, 10.5, 29.0], "elements": "O Si O Si O O Si Si O Si O Si O O O O Si O O O O Si Si O O O Si O O O O O Si O O O O Si O O O O Si O O Si Si Si O O O Si O O Si O O O O O O Si Si O O O O O Si Si Si Si O Hf O O Hf O O O Hf Hf O O O Hf O Hf O Hf O O Hf O O O O Hf O O O O O Hf Hf O O Hf Hf O O Hf Hf O Hf O O Hf O O O O O O O O Hf O Hf O Hf O O O O O O Hf O O O Hf Hf Hf Zr O O O Zr O Sr O O Zr O Sr Sr Sr Zr O O O O O", "tags": "00111000011111000101011110011001010101110110101111110011011000000000001111222222211212111121222212111111212122222222212111122221112212121111211111111111111111111111", "positions_angstrom": [[10.264, 2.8, 5.293], [2.263, 7.018, 6.837], [3.326, 5.789, 13.749], [5.642, 2.935, 11.889], [4.075, 8.083, 10.298], [3.798, 2.827, 8.082], [10.419, 5.594, 7.333], [8.931, 3.667, 5.802], [3.517, 6.931, 5.834], [5.09, 8.534, 11.51], [4.111, 0.826, 9.757], [3.63, 2.383, 9.672], [7.178, 3.3, 11.369], [5.984, 9.704, 10.753], [2.628, 7.058, 8.418], [5.298, 7.05, 7.658], [6.586, 6.3, 8.25], [9.539, 10.313, 13.362], [7.691, 7.498, 8.315], [8.752, 6.945, 10.564], [1.378, 5.684, 6.654], [10.013, 0.738, 12.135], [1.79, 2.667, 12.009], [9.166, 2.512, 9.776], [0.411, 0.082, 10.965], [4.754, 1.205, 6.141], [3.985, 2.627, 6.478], [6.767, 1.419, 9.612], [0.205, 2.179, 12.359], [5.816, 10.239, 8.111], [1.142, 0.468, 5.923], [4.355, 8.977, 12.824], [9.658, 3.0, 8.363], [7.003, 2.69, 17.298], [2.437, 2.69, 5.929], [0.918, 6.587, 13.303], [10.167, 6.987, 8.109], [7.3, 6.292, 11.15], [1.568, 4.212, 12.473], [2.779, 1.808, 12.861], [7.506, 3.908, 5.015], [1.357, 8.287, 10.347], [5.631, 0.262, 9.614], [3.308, 9.922, 7.233], [8.432, 1.042, 11.672], [5.055, 7.336, 6.071], [0.501, 9.52, 9.765], [9.049, 7.611, 9.116], [6.58, 5.706, 9.776], [4.703, 3.165, 10.587], [9.454, 9.117, 9.489], [2.119, 5.745, 12.648], [1.452, 8.335, 6.329], [1.031, 9.946, 8.33], [2.672, 7.359, 10.031], [0.762, 2.716, 20.146], [5.306, 8.948, 5.847], [2.54, 6.148, 11.096], [6.798, 9.494, 14.46], [5.923, 6.235, 5.205], [10.247, 4.506, 8.515], [1.723, 9.815, 6.908], [6.281, 4.722, 5.777], [6.855, 5.044, 7.266], [4.933, 3.802, 5.848], [8.547, 2.899, 7.184], [9.44, 5.187, 6.111], [0.447, 2.175, 7.778], [0.943, 2.064, 6.208], [4.836, 10.209, 6.806], [7.043, 2.662, 15.671], [7.841, 2.091, 10.563], [8.389, 2.137, 14.833], [4.167, 9.386, 18.558], [0.707, 6.457, 23.921], [0.702, 8.898, 23.983], [9.456, 2.51, 23.56], [2.452, 6.506, 21.962], [4.202, 6.456, 23.92], [2.454, 1.258, 21.978], [2.453, 7.752, 23.552], [4.107, 4.199, 18.149], [5.951, 5.157, 18.358], [9.453, 9.231, 22.17], [4.262, 9.248, 16.496], [5.956, 2.51, 23.56], [4.177, 0.176, 20.293], [6.002, 1.379, 19.894], [0.595, 8.571, 16.503], [2.66, 6.738, 19.893], [5.95, 6.51, 21.962], [0.554, 5.513, 16.751], [0.706, 5.093, 22.444], [2.454, 3.976, 22.163], [7.704, 8.899, 23.985], [0.704, 3.655, 23.979], [7.638, 2.636, 19.939], [9.453, 7.754, 23.553], [7.782, 0.146, 20.37], [2.479, 0.321, 18.205], [5.867, 8.036, 18.178], [6.021, 1.537, 15.124], [4.465, 2.602, 19.438], [9.243, 6.686, 19.936], [4.204, 10.345, 22.461], [0.745, 0.148, 20.232], [9.456, 6.506, 21.966], [0.774, 4.365, 18.363], [7.705, 10.346, 22.463], [5.955, 3.981, 22.165], [7.705, 1.213, 23.938], [2.454, 2.508, 23.561], [0.704, 10.345, 22.461], [9.458, 3.976, 22.161], [7.707, 5.093, 22.442], [0.707, 1.211, 23.937], [4.202, 8.897, 23.981], [9.567, 1.616, 19.837], [4.205, 1.211, 23.936], [6.923, 4.211, 15.205], [4.197, 5.353, 20.296], [5.369, 6.82, 15.378], [9.608, 3.216, 18.331], [5.955, 9.235, 22.173], [7.707, 3.655, 23.975], [5.954, 1.262, 21.978], [5.953, 7.753, 23.552], [4.175, 4.16, 16.205], [0.747, 9.64, 18.211], [5.879, 1.426, 12.491], [4.204, 5.092, 22.444], [2.453, 9.231, 22.17], [7.672, 5.319, 20.343], [9.455, 1.257, 21.98], [0.679, 5.68, 20.059], [7.702, 6.458, 23.916], [6.04, 0.04, 18.408], [2.448, 1.61, 19.766], [2.307, 3.104, 18.213], [9.456, 0.274, 18.288], [4.203, 3.654, 23.977], [7.736, 4.081, 18.521], [6.065, 8.459, 16.025], [5.915, 6.66, 19.782], [7.793, 9.368, 18.682], [2.168, 2.6, 10.373], [2.739, 5.686, 18.198], [8.868, 5.797, 18.163], [7.423, 0.679, 13.711], [7.902, 5.594, 12.428], [2.478, 6.993, 15.734], [5.175, 3.95, 12.992], [2.265, 8.339, 18.748], [9.64, 7.102, 16.611], [9.01, 6.604, 14.938], [4.061, 0.415, 14.106], [9.323, 4.398, 13.813], [9.424, 7.82, 12.945], [5.074, 4.987, 14.64], [6.262, 7.405, 11.725], [8.014, 8.517, 16.85], [4.31, 7.918, 20.092], [9.879, 8.244, 18.91], [7.593, 7.884, 20.087]]}, "structure_after_r2SCAN": {"cell_angstrom": [10.5, 10.5, 29.0], "elements": "O Si O Si O O Si Si O Si O Si O O O O Si O O O O Si Si O O O Si O O O O O Si O O O O Si O O O O Si O O Si Si Si O O O Si O O Si O O O O O O Si Si O O O O O Si Si Si Si O Hf O O Hf O O O Hf Hf O O O Hf O Hf O Hf O O Hf O O O O Hf O O O O O Hf Hf O O Hf Hf O O Hf Hf O Hf O O Hf O O O O O O O O Hf O Hf O Hf O O O O O O Hf O O O Hf Hf Hf Zr O O O Zr O Sr O O Zr O Sr Sr Sr Zr O O O O O", "tags": "00111000011111000101011110011001010101110110101111110011011000000000001111222222211212111121222212111111212122222222212111122221112212121111211111111111111111111111", "positions_angstrom": [[10.264, 2.8, 5.293], [2.263, 7.018, 6.837], [3.883, 5.912, 13.367], [5.813, 2.952, 11.792], [3.967, 8.227, 10.386], [3.798, 2.827, 8.082], [10.419, 5.594, 7.333], [8.931, 3.667, 5.802], [3.517, 6.931, 5.834], [5.03, 8.639, 11.57], [4.133, 0.88, 9.768], [3.714, 2.453, 9.668], [7.348, 3.326, 11.259], [5.948, 9.732, 10.76], [2.628, 7.058, 8.418], [5.298, 7.05, 7.658], [6.586, 6.3, 8.25], [9.888, 10.548, 13.337], [7.691, 7.498, 8.315], [8.711, 6.806, 10.64], [1.378, 5.684, 6.654], [10.234, 0.9, 12.038], [1.903, 2.799, 11.981], [9.246, 2.426, 9.744], [0.57, 0.092, 10.918], [4.754, 1.205, 6.141], [3.985, 2.627, 6.478], [6.834, 1.377, 9.576], [0.27, 2.41, 12.133], [5.816, 10.239, 8.111], [1.142, 0.468, 5.923], [4.345, 9.099, 12.928], [9.658, 3.0, 8.363], [7.368, 2.962, 17.222], [2.437, 2.69, 5.929], [1.474, 6.853, 13.165], [10.167, 6.987, 8.109], [7.163, 6.318, 11.216], [1.785, 4.314, 12.594], [2.746, 1.756, 12.786], [7.506, 3.908, 5.015], [1.327, 8.204, 10.36], [5.635, 0.281, 9.61], [3.308, 9.922, 7.233], [8.614, 1.002, 11.586], [5.055, 7.336, 6.071], [0.544, 9.487, 9.752], [9.033, 7.53, 9.175], [6.516, 5.752, 9.791], [4.874, 3.204, 10.496], [9.488, 9.01, 9.652], [2.509, 5.79, 12.534], [1.452, 8.335, 6.329], [1.031, 9.946, 8.33], [2.699, 7.345, 10.008], [1.37, 3.276, 19.559], [5.306, 8.948, 5.847], [2.684, 6.021, 10.902], [7.104, 9.716, 14.09], [5.923, 6.235, 5.205], [10.247, 4.506, 8.515], [1.723, 9.815, 6.908], [6.281, 4.722, 5.777], [6.855, 5.044, 7.266], [4.933, 3.802, 5.848], [8.547, 2.899, 7.184], [9.44, 5.187, 6.111], [0.447, 2.175, 7.778], [0.943, 2.064, 6.208], [4.836, 10.209, 6.806], [7.497, 2.902, 15.576], [7.918, 2.029, 10.522], [8.814, 2.315, 14.766], [4.763, 9.869, 18.114], [1.337, 7.026, 23.368], [1.332, 9.467, 23.429], [10.087, 3.08, 23.007], [3.083, 7.075, 21.409], [4.833, 7.024, 23.366], [3.084, 1.827, 21.425], [3.083, 8.321, 22.998], [4.709, 4.668, 17.665], [6.548, 5.646, 17.873], [10.084, 9.8, 21.616], [4.827, 9.589, 16.049], [6.586, 3.079, 23.007], [4.79, 0.705, 19.741], [6.675, 1.955, 19.238], [1.217, 9.082, 15.927], [3.246, 7.221, 19.335], [6.581, 7.079, 21.408], [1.042, 5.945, 16.194], [1.336, 5.662, 21.891], [3.084, 4.545, 21.61], [8.335, 9.468, 23.431], [1.335, 4.224, 23.426], [8.324, 3.228, 19.518], [10.084, 8.323, 23.0], [8.416, 0.721, 19.797], [3.121, 0.807, 17.635], [6.449, 8.463, 17.727], [6.429, 1.84, 14.989], [5.02, 3.122, 18.998], [9.872, 7.226, 19.372], [4.834, 10.914, 21.907], [1.372, 0.7, 19.673], [10.087, 7.075, 21.412], [1.409, 4.837, 17.814], [8.336, 10.915, 21.91], [6.586, 4.55, 21.612], [8.336, 1.782, 23.384], [3.085, 3.077, 23.007], [1.334, 10.914, 21.908], [10.088, 4.545, 21.608], [8.338, 5.662, 21.889], [1.338, 1.78, 23.384], [4.832, 9.466, 23.428], [10.176, 2.164, 19.288], [4.836, 1.78, 23.383], [7.59, 4.492, 15.191], [4.813, 5.881, 19.762], [5.777, 7.095, 14.991], [10.166, 3.743, 17.738], [6.586, 9.804, 21.62], [8.338, 4.224, 23.422], [6.585, 1.831, 21.425], [6.584, 8.322, 22.998], [4.975, 4.402, 15.782], [1.377, 10.155, 17.64], [6.122, 1.447, 12.336], [4.834, 5.661, 21.89], [3.083, 9.8, 21.616], [8.312, 5.853, 19.793], [10.085, 1.826, 21.426], [1.284, 6.192, 19.515], [8.333, 7.027, 23.362], [6.646, 0.446, 17.906], [3.07, 2.118, 19.208], [2.913, 3.551, 17.626], [10.08, 0.79, 17.742], [4.834, 4.223, 23.423], [8.332, 4.631, 18.036], [6.599, 8.662, 15.676], [6.524, 7.16, 19.285], [8.46, 9.888, 18.147], [2.292, 2.802, 10.364], [3.291, 6.118, 17.67], [9.405, 6.369, 17.609], [7.754, 0.899, 13.619], [7.43, 5.516, 12.595], [3.239, 7.775, 14.825], [5.286, 3.819, 12.964], [2.825, 8.859, 18.29], [10.286, 7.573, 16.063], [9.375, 7.096, 14.454], [4.379, 0.807, 14.091], [9.629, 4.737, 13.798], [10.133, 8.188, 12.515], [5.79, 5.258, 14.181], [6.146, 7.462, 11.723], [8.596, 8.978, 16.35], [4.894, 8.415, 19.598], [10.508, 8.754, 18.313], [8.234, 8.422, 19.557]]}, "run_times": ["melt and quench of 2 cells with the learned potential PET-MAD, 64 runs (164 atoms): 3,184 to 4,962 s each on 4 vCPUs (AMD EPYC, Intel Xeon).", "r²SCAN relaxation, 128 runs (164 atoms): 120 to 1,260 s each on 16 vCPUs (AMD EPYC, Intel Xeon).", "HSE06 single point, 4 runs (164 atoms): 461 to 1,024 s each on 16 vCPUs (AMD EPYC, Intel Xeon)."]}